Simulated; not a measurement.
{"formula": "Zr2CoRh", "space_group": "Pmc2_1", "property": "electric field gradients and quadrupole couplings", "method": {"name": "r²SCAN", "program": "dft", "known_error": "In our tests on 74 crystals, none a known magnet or with a U, 83 quadrupole couplings lay typically 10% from the measured ones, but small ones can be far off, and in four salts with nearly degenerate d orbitals Fe's Mössbauer splittings were mostly 1.6 to 3 times too large."}, "notes": ["The gradients are for atoms at rest. Vzz is the tensor's principal value of largest size. A coupling is the size of eQVzz/h, for the isotope's tabulated quadrupole moment Q (Stone, IAEA, INDC(NDS)-0833, 2021). A site's number counts its element's sites in the structure's order.", "The gradients are those of the magnetic state, whose order, uneven filling of the orbitals or slight distortion can give a site a gradient or an asymmetry that the structure's symmetry forbids. Where it makes a site's atoms differ, the largest is given. An NQR line leaves out the hyperfine field of that order, which would split it.", "The remaining notes are on the crystal's structure and ground state.", "r²SCAN puts the magnetic metals Cr, Fe and Co too low in energy beside many of their compounds, so one that has been made can seem unstable, most of all where that element is among its competing phases.", "r²SCAN can give a metal moments that are too large, or that the real one lacks, and can choose the wrong order."], "caution": "Some of these results are doubtful; see the notes after them.", "structure": {"cell": {"a": 4.356, "b": 5.187, "c": 6.098}, "sites": [["Zr", "2a", 0, 0.1224, 0], ["Zr", "2b", 0.5, 0.3982, 0.353], ["Co", "2a", 0, 0.4175, 0.6285], ["Rh", "2b", 0.5, 0.0883, 0.7188]], "relaxed_in": "r²SCAN", "starting_structure": "a calculated one from the Open Quantum Materials Database"}, "values": {"sites": {"Zr1": {"Vzz_1e21_V_per_m2": 6.1, "asymmetry": 0.17, "isotope": "91Zr", "quadrupole_coupling_size_MHz": 26.0, "highest_NQR_line_MHz": 7.74}, "Zr2": {"Vzz_1e21_V_per_m2": 6.1, "asymmetry": 0.34, "isotope": "91Zr", "quadrupole_coupling_size_MHz": 26.0, "highest_NQR_line_MHz": 7.62}, "Co": {"Vzz_1e21_V_per_m2": 2.37, "asymmetry": 0.55, "Vzz_axis": "along c", "isotope": "59Co", "quadrupole_coupling_size_MHz": 24.1, "highest_NQR_line_MHz": 5.0}, "Rh": {"Vzz_1e21_V_per_m2": -7.17, "asymmetry": 0.36}}}, "ground_state": {"method": "r²SCAN", "program": "dft", "energy_above_hull_meV_per_atom": 75, "magnetic_order": "antiferromagnetic"}, "notes_on_the_results": {"notes": ["By Löwdin's projections, Co's d orbitals hold 7.91 electrons, and dxy + dx²−y² − (dxz + dyz)/2 − dz² is +0.05, with z along the axis of Vzz. These counts move charge from anions to cations, so they compare only between sites with like neighbours, and to about 0.03 electron. A positive imbalance makes Vzz more positive, but uneven p orbitals, which aren't counted, often outweigh it.", "At Zr1, Zr2 and Rh, a coarser mesh of k-points may change the gradient by up to a quarter, or by 0.04 × 10²¹ V/m² where it is small."]}, "run_times": {"this_property": ["r²SCAN single point with electric field gradients, 2 runs (16 atoms, spin-polarised): 88 s (336 k-points) and 2.4 min (672 k-points) on 16 vCPUs (AMD EPYC).", "r²SCAN single point (16 atoms, 336 k-points, spin-polarised): 96 s on 16 vCPUs (AMD EPYC).", "Together these used 87 vCPU-minutes."]}}